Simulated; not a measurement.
{"material": "amorphous Al₁O₀.₆N₀.₆ on monolayer MoTe₂", "family": "amorphous insulators on monolayer channels", "design": {"channel": "MoTe2", "host": "Al", "guest": "Al", "share": 0.5, "nitrogen": 0.5}, "what": "one periodic stack of amorphous Al₁O₀.₆N₀.₆ and monolayer MoTe₂, with two interfaces", "formula": "Al84Mo12H8N52O52Te24", "method": "A stack is periodic, with one perfect trigonal prismatic sheet of 12 formula units between the two faces of a film of the insulator. The film was melted and quenched alone by the learned potential PET-MAD, with every mass set to 25 u, and four hydrogens on each face, which extra anions balance (two H₂O in an oxide). Restraints kept it within 21 Å, the anions apart, and each hydrogen on an anion near its face. That potential, with D3's dispersion, laid the sheet on the film and set the stack's height. Then r²SCAN+rVV10 relaxed its atoms for up to about eight steps at Γ, and r²SCAN at one other k-point lined up the sheet and the film's middle by the potentials at their atoms. The insulator's edges are medians over 6 cells of the glass alone, which PET-MAD quenched and r²SCAN relaxed. They are from PBE0 with 1/ε∞ of exact exchange, in one snapshot of PET-MAD's zero-point and 300 K vibrations. The sheet is cut from the 2H crystal, as r²SCAN+rVV10 relaxes that. Its edges are the free sheet's in HSE06, each moved as spin–orbit coupling moves r²SCAN's. The code is our DFT code, but for the crystal, the spin–orbit shifts and the glass's ε∞, which are VASP's.", "check_against_measurements": {"summary": "This method failed its check, against 20 barriers for holes by photoemission on MoS₂ and WS₂ of one or more layers. A change of insulator was 1.31 eV off (root mean square), where 0.5 was allowed and predicting no change gives 1.28. The values were 1.0 eV off, and the worst, one each of TiO₂ and ZnO, 2.5 eV. Three changes of channel on silica were 0.95 eV off, against 0.57. Six conduction edges by internal photoemission were from 0.4 eV too low to 1.4 eV too high. These figures are from before hydrogen was tethered to the anions in the melt. The channel's gap, which the barrier for electrons subtracts, is unchecked, as are the density, the permittivity and the bonds.", "properties": {}}, "caveats": ["The barriers rest on the dipoles of the film's faces, which the potential and the assumed amount of hydrogen set, and the standard errors leave that out. The potential feels no long-range field, and nothing keeps a film unpolarised. So a stack's barriers are for the film's middle, between faces whose own can differ by 2 eV. An insulator that is grown on a sheet may meet it quite differently, and its screening of the sheet's gap isn't included.", "A stack has a gap if r²SCAN gives it over 0.3 eV at its one k-point. The others are averaged in, and the mean is unsound if they are the majority.", "By our own rule, a cell is partly crystallised if its cations' strongest Bragg peak is over half a perfect crystal's. Glassy ones have 0.15 to 0.4 of it, and some lie between.", "The hybrid's gaps of these glasses can miss those of real films by about 2 eV either way. Silica's is 9.9 eV against a measured 8.9 (Afanas'ev and Stesmans, 2000).", "The quick quench leaves defects in some films, such as molecules of water, or silicon with under four anions."], "this_stack": {"electron_barrier_ev": 0.955, "hole_barrier_ev": 2.366, "r2scan_gap_at_one_k_point_ev": 1.418}, "mean_of_all_stacks": {"electron_barrier_ev": 1.166, "hole_barrier_ev": 2.157, "percent_with_a_gap": 100.0}, "partly_crystallised": false, "strongest_bragg_peak_of_the_cations": 0.183, "closest_pair_across_without_hydrogen": {"atoms": "Te–Al", "angstrom": 2.76}, "hydrogens_on_no_anion": 0, "oxygens_with_two_or_more_hydrogens": 0, "quench_ps": 14.7, "structure_from_learned_potential": {"lattice_angstrom": [[12.271, 0.0, 0.0], [-6.135, 10.627, 0.0], [0.0, 0.0, 25.531]], "sites_fractional": [["Mo", 0.1431, 0.6406, 0.0719], ["Te", 0.8104, 0.3064, 0.0003], ["Te", 0.8081, 0.307, 0.1404], ["Mo", 0.3056, 0.9712, 0.0715], ["Te", 0.9774, 0.6413, 0.0024], ["Te", 0.9741, 0.6396, 0.1415], ["Mo", 0.1373, 0.1351, 0.0742], ["Te", 0.8084, 0.8069, 0.9998], ["Te", 0.8078, 0.8058, 0.1423], ["Mo", 0.3079, 0.4739, 0.0727], ["Te", 0.9752, 0.1389, 0.0018], ["Te", 0.9694, 0.1361, 0.1422], ["Mo", 0.4761, 0.808, 0.071], ["Te", 0.1423, 0.473, 0.0014], ["Te", 0.1412, 0.4737, 0.1421], ["Mo", 0.4748, 0.3079, 0.0725], ["Te", 0.14, 0.9739, 0.0006], ["Te", 0.1406, 0.9702, 0.1435], ["Mo", 0.6431, 0.6402, 0.0708], ["Te", 0.3015, 0.3021, 0.0055], ["Te", 0.3067, 0.3058, 0.1435], ["Mo", 0.8072, 0.9716, 0.0713], ["Te", 0.4743, 0.6383, 0.0012], ["Te", 0.4778, 0.6423, 0.1412], ["Mo", 0.6436, 0.1396, 0.0709], ["Te", 0.3088, 0.8063, 0.0004], ["Te", 0.3093, 0.807, 0.1418], ["Mo", 0.8073, 0.4729, 0.0708], ["Te", 0.4741, 0.1406, 0.0036], ["Te", 0.475, 0.1392, 0.1418], ["Mo", 0.9748, 0.8078, 0.0716], ["Te", 0.6397, 0.4717, 0.0005], ["Te", 0.6419, 0.4742, 0.1419], ["Mo", 0.9752, 0.3061, 0.0715], ["Te", 0.6432, 0.9729, 0.0004], ["Te", 0.6422, 0.9734, 0.142], ["N", 0.7256, 0.5717, 0.2762], ["O", 0.0071, 0.4969, 0.7222], ["N", 0.2748, 0.905, 0.4794], ["Al", 0.0164, 0.1857, 0.7525], ["Al", 0.4932, 0.4567, 0.8536], ["O", 0.7363, 0.292, 0.5878], ["N", 0.8604, 0.5624, 0.8777], ["N", 0.3037, 0.5085, 0.4811], ["N", 0.9618, 0.0775, 0.5689], ["O", 0.2211, 0.3014, 0.3213], ["N", 0.6527, 0.9024, 0.715], ["Al", 0.4479, 0.534, 0.4342], ["N", 0.0953, 0.4602, 0.2919], ["O", 0.8568, 0.701, 0.4668], ["Al", 0.4098, 0.647, 0.8108], ["Al", 0.2972, 0.2429, 0.8755], ["O", 0.8981, 0.7005, 0.6591], ["N", 0.2512, 0.5954, 0.5748], ["Al", 0.3101, 0.7818, 0.3542], ["Al", 0.576, 0.9711, 0.5167], ["Al", 0.5646, 0.7336, 0.6105], ["Al", 0.2396, 0.5486, 0.4235], ["Al", 0.4911, 0.123, 0.8953], ["Al", 0.802, 0.0107, 0.3238], ["O", 0.1758, 0.4481, 0.6641], ["Al", 0.9892, 0.1718, 0.8536], ["Al", 0.1426, 0.0692, 0.4104], ["O", 0.9403, 0.3022, 0.6297], ["Al", 0.1859, 0.4371, 0.5408], ["N", 0.7602, 0.444, 0.6812], ["Al", 0.7311, 0.4043, 0.8458], ["Al", 0.9939, 0.934, 0.2989], ["Al", 0.01, 0.1996, 0.5159], ["Al", 0.9092, 0.8991, 0.7984], ["N", 0.5203, 0.1958, 0.764], ["N", 0.4156, 0.2133, 0.5307], ["Al", 0.9042, 0.3711, 0.5746], ["O", 0.3606, 0.5266, 0.7584], ["N", 0.8257, 0.8911, 0.292], ["Al", 0.4847, 0.5526, 0.7103], ["O", 0.3617, 0.5558, 0.3807], ["O", 0.5977, 0.6515, 0.3313], ["N", 0.4684, 0.8075, 0.4885], ["Al", 0.2846, 0.2101, 0.568], ["N", 0.5429, 0.6558, 0.5471], ["N", 0.9783, 0.8332, 0.5655], ["O", 0.9699, 0.7778, 0.2951], ["O", 0.1982, 0.0378, 0.5581], ["Al", 0.9351, 0.1569, 0.6279], ["Al", 0.2636, 0.3291, 0.4682], ["N", 0.0797, 0.5977, 0.8145], ["Al", 0.4146, 0.864, 0.8434], ["Al", 0.0919, 0.1781, 0.2861], ["Al", 0.6665, 0.2287, 0.4413], ["Al", 0.4292, 0.1005, 0.3695], ["Al", 0.1416, 0.6452, 0.7471], ["N", 0.7446, 0.8213, 0.8159], ["O", 0.6968, 0.492, 0.3883], ["O", 0.5145, 0.1441, 0.3115], ["Al", 0.3746, 0.8543, 0.4478], ["Al", 0.4645, 0.8383, 0.7193], ["Al", 0.7407, 0.0598, 0.6879], ["O", 0.639, 0.2891, 0.4991], ["Al", 0.847, 0.5512, 0.629], ["Al", 0.2983, 0.357, 0.754], ["Al", 0.7067, 0.2923, 0.6559], ["N", 0.0374, 0.9783, 0.4641], ["Al", 0.9899, 0.4221, 0.7975], ["O", 0.7263, 0.2675, 0.3715], ["Al", 0.7976, 0.7308, 0.2996], ["N", 0.4478, 0.3881, 0.7138], ["N", 0.047, 0.8661, 0.8288], ["O", 0.4887, 0.8225, 0.6028], ["Al", 0.7683, 0.0349, 0.4493], ["N", 0.8161, 0.3734, 0.7915], ["Al", 0.3413, 0.2938, 0.3638], ["O", 0.7657, 0.0596, 0.6191], ["Al", 0.9598, 0.293, 0.2781], ["O", 0.1625, 0.702, 0.322], ["O", 0.4679, 0.3747, 0.3238], ["N", 0.2263, 0.8214, 0.6062], ["N", 0.717, 0.9365, 0.5129], ["O", 0.0882, 0.2847, 0.2401], ["O", 0.6717, 0.0403, 0.3094], ["N", 0.5195, 0.9913, 0.8863], ["Al", 0.1443, 0.011, 0.8725], ["Al", 0.9153, 0.6858, 0.5266], ["Al", 0.0774, 0.5307, 0.3507], ["Al", 0.0294, 0.2431, 0.3906], ["O", 0.5128, 0.2032, 0.4221], ["O", 0.1022, 0.0558, 0.2622], ["Al", 0.9978, 0.8147, 0.7026], ["O", 0.8141, 0.7478, 0.3776], ["O", 0.5175, 0.6047, 0.8372], ["Al", 0.6132, 0.4982, 0.3272], ["N", 0.1924, 0.2799, 0.5336], ["Al", 0.5079, 0.3124, 0.4715], ["Al", 0.6616, 0.9075, 0.7903], ["Al", 0.1296, 0.9042, 0.6034], ["Al", 0.036, 0.4492, 0.6604], ["N", 0.4239, 0.941, 0.3821], ["Al", 0.9784, 0.6708, 0.8247], ["N", 0.6865, 0.1695, 0.7024], ["O", 0.416, 0.3751, 0.9076], ["N", 0.7769, 0.5958, 0.5726], ["O", 0.6536, 0.0838, 0.4624], ["N", 0.9872, 0.5318, 0.6081], ["Al", 0.4609, 0.3257, 0.6498], ["N", 0.4843, 0.8128, 0.7903], ["Al", 0.7885, 0.957, 0.5777], ["Al", 0.9574, 0.3536, 0.4573], ["Al", 0.6063, 0.5366, 0.5537], ["O", 0.84, 0.3912, 0.4467], ["O", 0.0316, 0.9667, 0.3655], ["O", 0.9579, 0.0603, 0.7984], ["O", 0.454, 0.6211, 0.6565], ["N", 0.369, 0.5446, 0.2612], ["Al", 0.5712, 0.2156, 0.5582], ["O", 0.1569, 0.2254, 0.4175], ["Al", 0.218, 0.4154, 0.2758], ["N", 0.4213, 0.9515, 0.6819], ["O", 0.8925, 0.8616, 0.7293], ["Al", 0.6902, 0.208, 0.7748], ["Al", 0.803, 0.4317, 0.3848], ["Al", 0.3779, 0.0894, 0.8012], ["Al", 0.6688, 0.6531, 0.8003], ["Al", 0.8385, 0.7507, 0.6069], ["N", 0.079, 0.4205, 0.4028], ["N", 0.3172, 0.6817, 0.8624], ["Al", 0.1765, 0.8961, 0.7806], ["Al", 0.7392, 0.8165, 0.7022], ["O", 0.0534, 0.669, 0.513], ["N", 0.1224, 0.7822, 0.7287], ["N", 0.7381, 0.8152, 0.6261], ["O", 0.8784, 0.6384, 0.77], ["O", 0.94, 0.545, 0.3525], ["N", 0.1079, 0.9572, 0.6659], ["Al", 0.6065, 0.7728, 0.4917], ["O", 0.638, 0.6586, 0.7302], ["N", 0.6297, 0.4723, 0.8164], ["N", 0.1255, 0.1489, 0.8789], ["O", 0.292, 0.1269, 0.3763], ["Al", 0.2038, 0.1071, 0.6942], ["N", 0.2368, 0.6957, 0.4189], ["N", 0.7037, 0.9316, 0.3886], ["Al", 0.9521, 0.8399, 0.4197], ["Al", 0.5144, 0.1158, 0.6988], ["Al", 0.7066, 0.5965, 0.4408], ["N", 0.6502, 0.2457, 0.8749], ["N", 0.3341, 0.1093, 0.8696], ["Al", 0.6716, 0.1878, 0.3084], ["Al", 0.3899, 0.6589, 0.5298], ["O", 0.9153, 0.1274, 0.6969], ["O", 0.6076, 0.4828, 0.4892], ["N", 0.4905, 0.0368, 0.5562], ["Al", 0.2491, 0.827, 0.6796], ["Al", 0.8492, 0.4954, 0.7401], ["Al", 0.134, 0.6587, 0.5737], ["Al", 0.416, 0.9148, 0.6076], ["Al", 0.0274, 0.7129, 0.3397], ["N", 0.6061, 0.6737, 0.4375], ["Al", 0.2962, 0.5985, 0.6496], ["O", 0.4457, 0.7736, 0.3293], ["Al", 0.4437, 0.6285, 0.3202], ["O", 0.2533, 0.0584, 0.7558], ["O", 0.5056, 0.4265, 0.5984], ["Al", 0.685, 0.7741, 0.3803], ["O", 0.2995, 0.2083, 0.639], ["Al", 0.5247, 0.3504, 0.7673], ["N", 0.4041, 0.366, 0.4317], ["Al", 0.0345, 0.9846, 0.5333], ["N", 0.2884, 0.7017, 0.7024], ["Al", 0.3426, 0.0375, 0.5219], ["O", 0.8502, 0.1431, 0.8871], ["N", 0.0401, 0.3052, 0.8013], ["O", 0.3216, 0.9199, 0.8073], ["N", 0.9548, 0.1698, 0.3263], ["Al", 0.1421, 0.7599, 0.4562], ["Al", 0.561, 0.9306, 0.3545], ["N", 0.9238, 0.1817, 0.4503], ["N", 0.0112, 0.3594, 0.5262], ["Al", 0.6962, 0.1141, 0.8725], ["N", 0.8096, 0.2812, 0.2663], ["O", 0.1684, 0.2185, 0.7275], ["O", 0.5328, 0.2259, 0.6453], ["O", 0.6956, 0.0734, 0.8025], ["O", 0.3675, 0.3271, 0.8109], ["O", 0.0522, 0.7733, 0.4042], ["H", 0.4261, 0.5163, 0.2446], ["H", 0.8163, 0.358, 0.2483], ["H", 0.1018, 0.5167, 0.2611], ["H", 0.7802, 0.5406, 0.2602], ["H", 0.91, 0.5459, 0.9055], ["H", 0.8174, 0.6022, 0.898], ["H", 0.3188, 0.6553, 0.9], ["H", 0.2218, 0.6444, 0.8524]]}, "structure_after_r2scan": {"lattice_angstrom": [[12.271, 0.0, 0.0], [-6.135, 10.627, 0.0], [0.0, 0.0, 25.531]], "sites_fractional": [["Mo", 0.1536, 0.6147, 0.0687], ["Te", 0.8072, 0.2818, 0.9949], ["Te", 0.8021, 0.2771, 0.1404], ["Mo", 0.2858, 0.9302, 0.0681], ["Te", 0.9712, 0.6136, 0.007], ["Te", 0.9694, 0.6114, 0.134], ["Mo", 0.1459, 0.1083, 0.0727], ["Te", 0.802, 0.7782, 0.9959], ["Te", 0.8025, 0.7777, 0.1435], ["Mo", 0.2881, 0.4317, 0.0705], ["Te", 0.9681, 0.1101, 0.0059], ["Te", 0.964, 0.1099, 0.1353], ["Mo", 0.4702, 0.7967, 0.0683], ["Te", 0.1384, 0.4459, 0.9955], ["Te", 0.1362, 0.4495, 0.1417], ["Mo", 0.4692, 0.2952, 0.0706], ["Te", 0.1327, 0.9479, 0.9959], ["Te", 0.1361, 0.9423, 0.1442], ["Mo", 0.6524, 0.6119, 0.0693], ["Te", 0.2959, 0.2731, 0.0008], ["Te", 0.3019, 0.2792, 0.1449], ["Mo", 0.7861, 0.9284, 0.0699], ["Te", 0.4691, 0.612, 0.0049], ["Te", 0.4725, 0.6157, 0.1327], ["Mo", 0.6533, 0.1113, 0.0672], ["Te", 0.3037, 0.7806, 0.9949], ["Te", 0.3037, 0.781, 0.1422], ["Mo", 0.7866, 0.4297, 0.0689], ["Te", 0.4702, 0.1158, 0.007], ["Te", 0.4707, 0.1111, 0.1333], ["Mo", 0.9692, 0.7947, 0.0699], ["Te", 0.634, 0.4442, 0.996], ["Te", 0.6369, 0.4456, 0.1436], ["Mo", 0.9707, 0.2938, 0.069], ["Te", 0.6383, 0.9435, 0.9945], ["Te", 0.6353, 0.9464, 0.1427], ["N", 0.7219, 0.5672, 0.2763], ["O", 0.0061, 0.5011, 0.7235], ["N", 0.2775, 0.9133, 0.4795], ["Al", 0.0184, 0.1931, 0.753], ["Al", 0.4954, 0.4652, 0.8538], ["O", 0.7398, 0.3014, 0.5885], ["N", 0.8567, 0.5643, 0.881], ["N", 0.306, 0.5154, 0.4814], ["N", 0.9649, 0.0844, 0.5699], ["O", 0.2188, 0.3016, 0.32], ["N", 0.6529, 0.9057, 0.7143], ["Al", 0.4516, 0.5418, 0.4337], ["N", 0.0971, 0.464, 0.2908], ["O", 0.8586, 0.7079, 0.4691], ["Al", 0.4164, 0.6512, 0.8098], ["Al", 0.2973, 0.2476, 0.8762], ["O", 0.9027, 0.7091, 0.6601], ["N", 0.2548, 0.602, 0.5755], ["Al", 0.3115, 0.7864, 0.355], ["Al", 0.5791, 0.9781, 0.5184], ["Al", 0.567, 0.7406, 0.6109], ["Al", 0.2413, 0.5549, 0.4234], ["Al", 0.4895, 0.1213, 0.8991], ["Al", 0.8003, 0.0175, 0.3254], ["O", 0.1764, 0.4533, 0.6651], ["Al", 0.9904, 0.1762, 0.8543], ["Al", 0.1419, 0.0734, 0.4112], ["O", 0.9429, 0.3089, 0.6297], ["Al", 0.1885, 0.4439, 0.541], ["N", 0.7633, 0.4518, 0.6826], ["Al", 0.7285, 0.404, 0.8486], ["Al", 0.9844, 0.9322, 0.3019], ["Al", 0.0117, 0.2063, 0.5163], ["Al", 0.9142, 0.9072, 0.798], ["N", 0.5195, 0.1974, 0.7647], ["N", 0.4186, 0.2231, 0.531], ["Al", 0.9079, 0.3797, 0.575], ["O", 0.3635, 0.5315, 0.7571], ["N", 0.813, 0.8843, 0.3007], ["Al", 0.4894, 0.5573, 0.7097], ["O", 0.3618, 0.5599, 0.3803], ["O", 0.5988, 0.6508, 0.3312], ["N", 0.471, 0.8156, 0.4897], ["Al", 0.2854, 0.2167, 0.5679], ["N", 0.5461, 0.6637, 0.5468], ["N", 0.9818, 0.8394, 0.5663], ["O", 0.9639, 0.7775, 0.2967], ["O", 0.2015, 0.045, 0.5575], ["Al", 0.937, 0.1635, 0.6285], ["Al", 0.2664, 0.3367, 0.4683], ["N", 0.0708, 0.6036, 0.8144], ["Al", 0.4144, 0.8648, 0.8436], ["Al", 0.0885, 0.1785, 0.285], ["Al", 0.6667, 0.2348, 0.4423], ["Al", 0.4297, 0.1068, 0.3702], ["Al", 0.1391, 0.6508, 0.7479], ["N", 0.7472, 0.8223, 0.81], ["O", 0.6947, 0.4928, 0.3887], ["O", 0.5153, 0.1518, 0.3125], ["Al", 0.378, 0.8626, 0.4485], ["Al", 0.4656, 0.8429, 0.7193], ["Al", 0.7413, 0.0648, 0.6883], ["O", 0.6423, 0.2997, 0.4996], ["Al", 0.8509, 0.5587, 0.6305], ["Al", 0.3014, 0.3629, 0.7538], ["Al", 0.7092, 0.2997, 0.6568], ["N", 0.0385, 0.9837, 0.4651], ["Al", 0.9876, 0.4273, 0.7983], ["O", 0.726, 0.2702, 0.373], ["Al", 0.7908, 0.7249, 0.3002], ["N", 0.4495, 0.3916, 0.7143], ["N", 0.0466, 0.871, 0.8301], ["O", 0.4945, 0.8326, 0.6031], ["Al", 0.7704, 0.0426, 0.45], ["N", 0.8139, 0.3771, 0.7928], ["Al", 0.3379, 0.2963, 0.3641], ["O", 0.7682, 0.066, 0.6195], ["Al", 0.9601, 0.2975, 0.277], ["O", 0.1626, 0.7056, 0.3237], ["O", 0.464, 0.3728, 0.3239], ["N", 0.2299, 0.828, 0.6067], ["N", 0.7204, 0.9444, 0.5135], ["O", 0.0852, 0.2844, 0.2391], ["O", 0.6706, 0.0452, 0.3095], ["N", 0.5195, 0.9907, 0.8868], ["Al", 0.1453, 0.0143, 0.8756], ["Al", 0.9187, 0.6909, 0.5277], ["Al", 0.076, 0.5326, 0.3492], ["Al", 0.0312, 0.2491, 0.3901], ["O", 0.5126, 0.208, 0.4235], ["O", 0.0878, 0.0496, 0.2625], ["Al", 0.0064, 0.8307, 0.6998], ["O", 0.8123, 0.7436, 0.3811], ["O", 0.5263, 0.6118, 0.834], ["Al", 0.6095, 0.4949, 0.3273], ["N", 0.1939, 0.2869, 0.5336], ["Al", 0.5112, 0.3225, 0.4714], ["Al", 0.6629, 0.9099, 0.7897], ["Al", 0.1355, 0.9115, 0.6022], ["Al", 0.0365, 0.4547, 0.6617], ["N", 0.4245, 0.9469, 0.3823], ["Al", 0.9719, 0.677, 0.8281], ["N", 0.6873, 0.1751, 0.7027], ["O", 0.4104, 0.3861, 0.9068], ["N", 0.7809, 0.6021, 0.5735], ["O", 0.6563, 0.0918, 0.4644], ["N", 0.9911, 0.5393, 0.6093], ["Al", 0.4648, 0.3337, 0.6496], ["N", 0.4855, 0.817, 0.7898], ["Al", 0.7908, 0.9628, 0.5784], ["Al", 0.9594, 0.3602, 0.4572], ["Al", 0.6114, 0.5462, 0.5532], ["O", 0.8426, 0.3982, 0.4471], ["O", 0.03, 0.9679, 0.3673], ["O", 0.9604, 0.0673, 0.7983], ["O", 0.4558, 0.6282, 0.6572], ["N", 0.3679, 0.5489, 0.2612], ["Al", 0.5736, 0.2248, 0.5584], ["O", 0.1595, 0.2317, 0.4172], ["Al", 0.2179, 0.4164, 0.2739], ["N", 0.4232, 0.9566, 0.6822], ["O", 0.9017, 0.874, 0.7279], ["Al", 0.6891, 0.2113, 0.7756], ["Al", 0.8029, 0.4352, 0.385], ["Al", 0.3782, 0.0916, 0.803], ["Al", 0.6888, 0.6518, 0.7961], ["Al", 0.8413, 0.757, 0.6075], ["N", 0.0807, 0.4265, 0.4024], ["N", 0.3186, 0.6801, 0.861], ["Al", 0.1754, 0.8993, 0.7819], ["Al", 0.7431, 0.822, 0.7038], ["O", 0.0574, 0.6753, 0.5138], ["N", 0.1199, 0.7876, 0.7287], ["N", 0.741, 0.8217, 0.6264], ["O", 0.8568, 0.6396, 0.7769], ["O", 0.9396, 0.5479, 0.3526], ["N", 0.1179, 0.969, 0.6639], ["Al", 0.609, 0.7811, 0.4909], ["O", 0.6453, 0.6594, 0.7271], ["N", 0.6279, 0.4692, 0.8178], ["N", 0.1256, 0.152, 0.8795], ["O", 0.2908, 0.1299, 0.3773], ["Al", 0.2095, 0.1164, 0.6947], ["N", 0.2421, 0.7041, 0.4206], ["N", 0.7046, 0.9403, 0.39], ["Al", 0.9531, 0.8432, 0.4216], ["Al", 0.5151, 0.1211, 0.6993], ["Al", 0.7116, 0.6088, 0.4385], ["N", 0.6475, 0.2435, 0.8756], ["N", 0.3345, 0.1123, 0.8714], ["Al", 0.6716, 0.1935, 0.3091], ["Al", 0.393, 0.6662, 0.5297], ["O", 0.9166, 0.1343, 0.6975], ["O", 0.611, 0.4941, 0.4883], ["N", 0.4926, 0.0453, 0.5566], ["Al", 0.2505, 0.8339, 0.6804], ["Al", 0.8446, 0.5021, 0.7435], ["Al", 0.138, 0.6654, 0.5745], ["Al", 0.4185, 0.9216, 0.6078], ["Al", 0.0262, 0.7156, 0.3406], ["N", 0.6083, 0.6842, 0.4358], ["Al", 0.2969, 0.6034, 0.651], ["O", 0.4482, 0.7785, 0.3303], ["Al", 0.4453, 0.6322, 0.3199], ["O", 0.2535, 0.0617, 0.7568], ["O", 0.5145, 0.4392, 0.5999], ["Al", 0.6918, 0.7851, 0.3769], ["O", 0.3027, 0.218, 0.6386], ["Al", 0.5194, 0.3495, 0.7697], ["N", 0.4061, 0.3731, 0.4315], ["Al", 0.0362, 0.9906, 0.5341], ["N", 0.2869, 0.7073, 0.7033], ["Al", 0.3467, 0.0469, 0.5214], ["O", 0.8485, 0.142, 0.8866], ["N", 0.0389, 0.311, 0.8021], ["O", 0.3205, 0.9214, 0.808], ["N", 0.9537, 0.1741, 0.3263], ["Al", 0.1457, 0.7666, 0.4567], ["Al", 0.5612, 0.9364, 0.3552], ["N", 0.9268, 0.1892, 0.4506], ["N", 0.0139, 0.3667, 0.5263], ["Al", 0.6945, 0.1134, 0.8726], ["N", 0.811, 0.2902, 0.2684], ["O", 0.1706, 0.2253, 0.7276], ["O", 0.5352, 0.2329, 0.6458], ["O", 0.695, 0.0759, 0.802], ["O", 0.3686, 0.3297, 0.8104], ["O", 0.0526, 0.7762, 0.4052], ["H", 0.4282, 0.5326, 0.2398], ["H", 0.8133, 0.3598, 0.2462], ["H", 0.1044, 0.5213, 0.2602], ["H", 0.7782, 0.539, 0.2595], ["H", 0.9093, 0.5513, 0.9087], ["H", 0.8112, 0.6002, 0.9022], ["H", 0.3222, 0.6536, 0.8985], ["H", 0.2237, 0.6432, 0.8525]]}, "definitions": "The barrier for holes is the channel's valence edge less the insulator's, and that for electrons is the insulator's conduction edge less the channel's. By our own rule, the glass's valence edge passes over one filled level for every 20 anions, which in oxides usually puts it 0.2 to 0.7 eV under the highest, and with nitrogen can put it further. Its conduction edge passes over up to as many empty levels that are spread over fewer than ten atoms.", "run_times": ["r²SCAN and HSE06 on the channel in our DFT code, 2 runs (3 to 12 atoms): 17 to 235 s each on 16 vCPUs (AMD EPYC, Intel Xeon).", "melt, quench and vibrations of the glass with PET-MAD, 6 runs (132 atoms): 2,852 to 2,933 s each on 4 vCPUs (AMD EPYC).", "r²SCAN relaxation of the glass in our DFT code, 6 runs (132 atoms): 133 to 817 s each on 16 vCPUs (AMD EPYC, Intel Xeon).", "levels of the glass in our DFT code, once with HSE06 and twice with dielectric-dependent PBE0, 6 runs (132 atoms): 118 to 254 s each on 16 vCPUs (AMD EPYC, Intel Xeon).", "melt and quench of the film with PET-MAD, 16 runs (196 atoms): 1,277 to 6,641 s each on 4 vCPUs (AMD EPYC, Intel Xeon).", "relaxation of the sheet on the film with PET-MAD and D3, 16 runs (232 atoms): 444 to 1,303 s each on 4 vCPUs (AMD EPYC).", "r²SCAN+rVV10 relaxation of the stack in our DFT code, 16 runs (232 atoms): 84 to 193 s each on 16 vCPUs (AMD EPYC, Intel Xeon)."]}